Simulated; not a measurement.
{"series": "Sb on Mg's site in MgO, at each charge, as a scatterer of heat", "what_changes": "the charge", "about": "These values are gathered from the members' own records, and the series may have further members that aren't given here. A pair of members is compared in the methods that have both. The methods disagree on it if two put it in opposite orders, each by more than any stated margin, and it's otherwise too close to tell if one is within that margin. Signs are counted likewise. A percentage is null where the mean size is within the margin. Agreement between methods doesn't show that they're right.", "quantities": [{"quantity": "the thermal resistivity that 1e20 defects per cm³ add at 300 K, in m K/kW", "methods_and_checks": ["Each value is from VASP's force constants in that method, our T-matrix for one defect, and phono3py's Boltzmann equation, with our own sum over the three lowest branches. HSE06 and PBEsol take part of their force constants from r²SCAN, so the three aren't independent. Scattering by free carriers is left out, and for dopants that give them the measured added resistivity is typically four times r²SCAN's. For other impurities r²SCAN's is typically off by a factor of 1.6, either way. Both missed our pass mark of 1.5. Defects nearly always lower the conductivity, so the tally of signs says little here."], "members": [{"member": "a charge of +3", "r²SCAN": 10.2, "HSE06": 10.1, "PBEsol": 10.8}, {"member": "a charge of +1", "r²SCAN": 10.3, "HSE06": 10.6, "PBEsol": 10.6}, {"member": "a charge of −1", "r²SCAN": 23.3, "HSE06": 24.8, "PBEsol": 23.7}], "agreement": {"all methods": {"on_each_member's_sign": {"agree": 3, "disagree": 0}, "on_each_pair's_order": {"agree": 2, "disagree": 1}}, "HSE06 against r²SCAN": {"on_each_member's_sign": {"agree": 3, "disagree": 0}, "on_each_pair's_order": {"agree": 3, "disagree": 0}, "mean_difference": 0.567, "mean_absolute_difference_as_percent_of_the_mean_size": 4.3, "mean_absolute_difference_in_changes_between_members_as_percent_of_their_mean_size": 12.2}, "PBEsol against r²SCAN": {"on_each_member's_sign": {"agree": 3, "disagree": 0}, "on_each_pair's_order": {"agree": 2, "disagree": 1}, "mean_difference": 0.433, "mean_absolute_difference_as_percent_of_the_mean_size": 3.0, "mean_absolute_difference_in_changes_between_members_as_percent_of_their_mean_size": 2.3}}}, {"quantity": "the fall in the conductivity, as a mean over directions, at 300 K with 1e20 defects per cm³, in per cent", "methods_and_checks": ["Each value is from VASP's force constants in that method, our T-matrix for one defect, and phono3py's Boltzmann equation, with our own sum over the three lowest branches. HSE06 and PBEsol take part of their force constants from r²SCAN, so the three aren't independent. Scattering by free carriers is left out, and for dopants that give them the measured added resistivity is typically four times r²SCAN's. For other impurities r²SCAN's is typically off by a factor of 1.6, either way. Both missed our pass mark of 1.5. Defects nearly always lower the conductivity, so the tally of signs says little here."], "members": [{"member": "a charge of +3", "r²SCAN": 33.9, "HSE06": 34.2, "PBEsol": 35.3}, {"member": "a charge of +1", "r²SCAN": 34.1, "HSE06": 35.2, "PBEsol": 35.0}, {"member": "a charge of −1", "r²SCAN": 53.9, "HSE06": 55.9, "PBEsol": 54.5}], "agreement": {"margin": 1.0, "all methods": {"on_each_member's_sign": {"agree": 3, "disagree": 0}, "on_each_pair's_order": {"agree": 2, "disagree": 0, "too_close_to_tell": 1}}, "HSE06 against r²SCAN": {"on_each_member's_sign": {"agree": 3, "disagree": 0}, "on_each_pair's_order": {"agree": 2, "disagree": 0, "too_close_to_tell": 1}, "mean_difference": 1.13, "mean_absolute_difference_as_percent_of_the_mean_size": 2.8, "mean_absolute_difference_in_changes_between_members_as_percent_of_their_mean_size": 8.5}, "PBEsol against r²SCAN": {"on_each_member's_sign": {"agree": 3, "disagree": 0}, "on_each_pair's_order": {"agree": 2, "disagree": 0, "too_close_to_tell": 1}, "mean_difference": 0.967, "mean_absolute_difference_as_percent_of_the_mean_size": 2.4, "mean_absolute_difference_in_changes_between_members_as_percent_of_their_mean_size": 4.0}}}, {"quantity": "the guest's mean stiffness against being moved alone, as a change in per cent from that of the atom that it replaces", "methods_and_checks": ["Each value is from VASP's force constants in that method, our T-matrix for one defect, and phono3py's Boltzmann equation, with our own sum over the three lowest branches. HSE06 and PBEsol take part of their force constants from r²SCAN, so the three aren't independent. Scattering by free carriers is left out, and for dopants that give them the measured added resistivity is typically four times r²SCAN's. For other impurities r²SCAN's is typically off by a factor of 1.6, either way. Both missed our pass mark of 1.5."], "members": [{"member": "a charge of +3", "r²SCAN": 249.0, "HSE06": 261.0, "PBEsol": 243.0}, {"member": "a charge of +1", "r²SCAN": 48.0, "HSE06": 48.0, "PBEsol": 52.0}, {"member": "a charge of −1", "r²SCAN": 33.0, "HSE06": 33.0, "PBEsol": 25.0}], "agreement": {"margin": 2.0, "all methods": {"on_each_member's_sign": {"agree": 3, "disagree": 0}, "on_each_pair's_order": {"agree": 3, "disagree": 0}}, "HSE06 against r²SCAN": {"on_each_member's_sign": {"agree": 3, "disagree": 0}, "on_each_pair's_order": {"agree": 3, "disagree": 0}, "mean_difference": 4.0, "mean_absolute_difference_as_percent_of_the_mean_size": 3.6, "mean_absolute_difference_in_changes_between_members_as_percent_of_their_mean_size": 5.6}, "PBEsol against r²SCAN": {"on_each_member's_sign": {"agree": 3, "disagree": 0}, "on_each_pair's_order": {"agree": 3, "disagree": 0}, "mean_difference": -3.33, "mean_absolute_difference_as_percent_of_the_mean_size": 5.5, "mean_absolute_difference_in_changes_between_members_as_percent_of_their_mean_size": 5.6}}}]}